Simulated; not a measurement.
{"formula": "Y3Rh4Ge13", "space_group": "Pm-3n", "property": "core-level shift in X-ray photoemission", "of": {"line": "Y 3d", "reference": "yttrium, in space group 194"}, "method": {"name": "r²SCAN without spin–orbit coupling, with a core electron lifted to the Fermi level on one atom in a supercell of 40 atoms, and the valence electrons relaxed (ΔSCF). Our own script subtracts the reference crystal's result", "program": "VASP 6.6.1", "known_error": "In our tests on 43 lines of metals it missed the measured shifts by 0.3 eV on average, and Pd's and Pt's in intermetallics were about 0.6 too high."}, "notes": ["A positive shift is a higher binding energy than the reference's. The initial-state part is from the level's depth in the ground state, and the screening part is positive where the hole is screened less well than in the reference. Satellites, vibrations and surfaces are left out.", "The level's depth is from the crystal's own cell, and the screening part from two runs of the supercell with the same settings, with the hole and without. There the hole's atom is a species of its own, and the others may have softer PAW files.", "The reference was calculated at its measured structure."], "values": {"binding_energy_from_the_fermi_level_eV": 156.44, "binding_energy_shift_eV": 0.64, "initial_state_part_eV": 0.32, "screening_part_eV": 0.32, "counted_from": "the Fermi level", "reference_counted_from": "the Fermi level"}, "structure": {"cell": {"a": 8.965}, "sites": [["Y", "6c", 0.25, 0, 0.5], ["Rh", "8e", 0.25, 0.25, 0.25], ["Ge", "2a", 0, 0, 0], ["Ge", "24k", 0, 0.1464, 0.3076]], "relaxed_in": "r²SCAN", "starting_structure": "a calculated one from the Materials Project"}, "ground_state": {"method": "r²SCAN", "program": "our DFT code", "energy_above_hull_meV_per_atom": 75, "magnetic_order": "none"}, "run_times": {"this_property": ["VASP, r²SCAN ground state with its core levels, 2 runs: 54 s (2 atoms, 3,888 k-points) and 18 min (40 atoms, 128 k-points) on 16 vCPUs.", "VASP, r²SCAN ΔSCF core-level binding energy from a ground state and a core-hole run, 2 runs: 9.4 min (36 atoms, 3×3×3 k-mesh) and 10 min (40 atoms, 32 k-points) on 16 vCPUs (AMD EPYC).", "Together these used 10 vCPU-hours.", "Its runs, timed or not, include those on its reference."]}}